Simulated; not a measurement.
{"formula": "Ba7H12At2", "space_group": "P-6", "property": "band gap", "method": {"name": "HSE06, without phonons or spin–orbit coupling, but for the values that name the coupling", "program": "dft", "known_error": "We have no test against measurement on compounds of At, and in our tests on ten ionic halides to which it gave 4 to 6 eV, HSE06 was 1.1 to 2.6 eV narrower than the measured band gap."}, "notes": ["HSE06's band edges were sought on its k-mesh, at points where the ground state's bands lie at or near their edges, and where its own levels pointed to a narrower gap. So a place that symmetry doesn't fix is usually taken from those bands, and is only rough.", "The change that spin–orbit coupling makes to the gap is from HSE06 made self-consistent with it.", "Coordinates of k are in the reciprocal axes of the conventional cell.", "The remaining notes are on the crystal's structure and ground state.", "Nearly all the compounds of At from which the hull is built are copies of like elements' compounds, so a missing competing phase is likelier than usual.", "Spin–orbit coupling, left out unless a result names it, is strong in At. In our r²SCAN tests it raised four astatides' formation energies by 0.2 eV per At atom, lowered KAtF₄'s by as much, and narrowed the astatides' gaps by up to 0.9 eV."], "structure": {"cell": {"a": 10.856, "c": 4.454}, "sites": [["Ba", "1a", 0, 0, 0], ["Ba", "3j", 0.3987, 0.0847, 0], ["Ba", "3k", 0.095, 0.7142, 0.5], ["H", "3j", 0.1299, 0.2718, 0], ["H", "3j", 0.4228, 0.3559, 0], ["H", "3k", 0.0546, 0.4415, 0.5], ["H", "3k", 0.208, 0.0929, 0.5], ["At", "1c", "1/3", "2/3", 0], ["At", "1f", "2/3", "1/3", 0.5]], "relaxed_in": "r²SCAN", "starting_structure": "a guess, made by putting other elements into another crystal's structure, with its cell estimated from like compounds, by learned potentials and a fit to DFT's volumes"}, "values": {"band_gap_eV": 3.92, "gap_type": "indirect", "valence_top_at": "Γ", "conduction_bottom_at": "near k = (0.31, 0.31, 0.33)", "least_direct_gap_eV": 4.08, "least_direct_gap_at": "near k = (0.25, 0, 0)", "band_gap_with_spin_orbit_eV": 3.57, "least_direct_gap_with_spin_orbit_eV": 3.75}, "ground_state": {"method": "r²SCAN", "program": "dft", "energy_above_hull_meV_per_atom": 11, "band_gap_eV": 3.42, "band_gap_with_spin_orbit_eV": 3.13, "magnetic_order": "none"}, "run_times": {"this_property": ["HSE06 single point with band energies, 2 runs (21 atoms): 1.8 min (16 k-points, bands at 3 k-points) and 2.4 min (20 k-points, bands at 6 k-points) on 16 vCPUs (Intel Xeon).", "HSE06+SOC single point with band energies (21 atoms, 16 k-points, bands at 3 k-points): 5.8 min on 32 vCPUs (Intel Xeon).", "Together these used 4.2 vCPU-hours."]}}